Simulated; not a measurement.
{"step": "Ir(EtCp)(cod)* → Ir(cyclo[C(CHCH3)CHCHCHCH])(cod)* + H*", "covered_by": "CO*, 6 in the cell, or 3.7 a nm²", "abbreviations": {"EtCp": "ethylcyclopentadienyl, C7H9", "cod": "1,5-cyclooctadiene, C8H12"}, "face": "Ir(111)", "about": "Part of a network of reactions for the thermal atomic layer deposition of Ir on itself. The slab was cut from the crystal at rev-vdW-DF2's lattice (a = 3.859 Å), and is 11.1 Å thick, with its lowest 67% of atoms held. In rev-vdW-DF2's tests of this slab with Cl, CO and an adatom, a finer k-mesh than the energies' moved an energy of adsorption by up to 0.02 eV (1.0%), a wider cell (where the site was the same) by 0.05 eV (2.3%), and more held layers by 0.06 eV (2.9%), where the percentages are of those energies' mean size.", "method": "Plane-wave PAW DFT in our DFT code. rev-vdW-DF2 made the structures and vibrations, from starts that learned potentials proposed, and r²SCAN+rVV10, optB88-vdW and RPBE are single points on those structures. optB88-vdW is close kin to rev-vdW-DF2, so their agreement shows little. RPBE has no dispersion, so it binds large fragments too weakly, to the slab and to each other. A star marks what is adsorbed. Energies are electronic, with no zero-point energy unless they say so. PET-MAD ran with D3 dispersion. The slab is Ir150, with its lowest 100 atoms held, in a cell of 1.61 nm² by 32.5 Å, with a dipole correction. Its k-mesh is 2×2 shifted for structures and 3×3 shifted for energies, which are extrapolated from a Gaussian smearing of 0.2 eV. Each energy had a search for lower electronic states. rev-vdW-DF2's also tested for a magnet, and the other methods have spin only where it found one. In a bond or a structure the slab's atoms are marked (s) and the layer's (l), and z is from the slab's highest atom under the layer alone. Atoms count as bonded within 1.22 times the sum of their covalent radii plus 0.1 Å, and hollows of different stacking aren't told apart. Wavenumbers are with the slab held still, so by the reduced mass the stretch of a bond to one of its atoms is too low, by up to about half where that atom is much the lighter. The layer is held still too, so the stretch of a heavy atom's bond to one of its light atoms can be several times too low. The layer's copies are spectators, and whatever the equation names is added to them. Every structure has that same count, which stay whole on the slab but are arranged anew, and its energy is taken against the layer alone, as its own search arranged it, which needn't be the lowest way. What is added can squeeze the spectators into the rest of a small cell, which can cost more than on a wide face at this coverage. Only a metal atom that is added, bare or in a complex, may bond to spectators, and not if one of its ligands is their like. Any other bond to one counts as another species, and so as another step. Whether such a layer would form, or last at a process's temperature, isn't tested here. Each reactant and product is at its lowest found, in a cell of its own with the whole layer. But Ir(EtCp)(cod)* was sought by landing the free molecule, so a lower form may lie behind a barrier. A path may pass through such a form, and the values still count from the given one.", "the_layer_alone_in_rev-vdW-DF2": {"copies_by_their_bonds": {"C to 1 Ir": 6}}, "search": "The learned potential PET-MAD began 18 scans and 40 guesses with the bonds half made, tried tops in 112 further arrangements of the spectators, and refined the lowest. DFT tried 3 of its lowest paths, and a lower one may exist. Moves between sites, of the spectators too, are taken to be faster than the step.", "known_errors": ["Against 15 barriers of small molecules on Ru, Rh, Ir and NiAl, derived from measurements (three are those of functionals that match molecular beams, one of them RPBE), the mean absolute error was 0.41 eV (46% of the mean size) in rev-vdW-DF2, 0.50 (55%) in r²SCAN+rVV10, 0.35 (39%) in optB88-vdW and 0.16 (18%) in RPBE. On average rev-vdW-DF2 put the 7 from the gas 0.56 eV (77%) too low, the 5 splittings on the surface 0.29 eV (31%) too low and the 3 recombinations 0.28 eV (22%) too high. In rev-vdW-DF2, 29 differences between them of over 0.2 eV (0.87 on average) were 58% off, and 86% had the right sign. So rev-vdW-DF2 missed our pass mark (0.2 eV and 25%, with differences under 50% off and 85% right in sign). RPBE met it. Trends between faces are barely tested. No measured case had a halogen, a precursor or a large ligand, or was on Mo or a silicide.", "In all 26 whole reactions that were checked against tabulated enthalpies (of metal halides, carbonyls and RuO₄), all four methods put the way from the gaseous precursor to the film too far uphill, by a mean 1.6 to 1.9 eV a molecule (47% to 57% of the mean size). Their spread doesn't show this error, and how it's shared among the steps is unknown.", "That check is of clean faces. Among spectators only two values were checked, water's binding among O on Ru and CO's barrier to burning among O on Rh (with 0.44 of a layer, against the measured 0.5), and the mean absolute error was 0.18 eV (20% of the mean size) in rev-vdW-DF2, 0.33 (37%) in r²SCAN+rVV10, 0.18 (21%) in optB88-vdW and 0.27 (30%) in RPBE. These are too few for a pass.", "A lower arrangement may exist. A fragment that is no step's reactant has seldom had such a start.", "Of 161 random states and tops on covered faces, a search twice as long from another seed found one lower by over 0.1 eV for 29 (18%), by 1.12 eV at most, and only a higher one for 25. It found one for 1 of the 2 that had none.", "In 14 random cases with no spin in the narrower cells, VASP's r²SCAN+rVV10 gave the saddles' heights over their two ends within 0.008 eV of this program's on average (1.0% of their mean size), and 0.04 eV at worst."], "outcome": "The top is a saddle that was converged on DFT's forces, with a negative curvature along its mode. DFT relaxations from its two sides gave the structures before and after it. Those could stop at 0.05 eV/Å, so either may be a shelf and no true minimum.", "top_above_the_reactants_eV": {"covered": {"rev-vdW-DF2": 0.6, "r²SCAN+rVV10": 0.59, "optB88-vdW": 0.78, "RPBE": 0.55, "range": "0.23 eV, 37% of their mean size (0.19 eV without RPBE)"}, "clean": {"rev-vdW-DF2": 0.54, "r²SCAN+rVV10": 0.43, "optB88-vdW": 0.67, "RPBE": 1.11}}, "top_above_the_free_molecule_eV": {"covered": {"rev-vdW-DF2": -0.8, "r²SCAN+rVV10": -1.21, "optB88-vdW": -0.89, "RPBE": 1.44, "range": "2.65 eV, 244% of their mean size (0.41 eV without RPBE)", "signs": "differ, but only by RPBE's"}, "clean": {"rev-vdW-DF2": -0.8, "r²SCAN+rVV10": -1.22, "optB88-vdW": -0.79, "RPBE": 1.36}}, "rise_of_the_top_from_the_clean_face_eV": {"rev-vdW-DF2": 0.0, "r²SCAN+rVV10": 0.01, "optB88-vdW": -0.11, "RPBE": 0.09, "range": "0.20 eV, of values near zero (0.12 eV without RPBE)", "signs": "differ, but only by RPBE's"}, "rates": {"about": "By transition-state theory, at kT/h over the highest in free energy of the top and the two sides, with no tunnelling, diffusion or count of equivalent paths. Where two fragments meet, a constant is per site, and is to be multiplied by both coverages. The adsorbate's atoms vibrate harmonically on a rigid slab, with imaginary modes and those under 50 cm⁻¹ raised to that, which understates the entropy of what is loosely bound. They leave out the layer's own vibrations and the entropy of its arrangements. The products apart have no energy here, so no rise to them is counted.", "°C": [200, 300, 400], "forward": {"rev-vdW-DF2_zero_point_change_to_the_top_eV": -0.1, "rev-vdW-DF2_prefactor_over_the_top_at_300_°C_per_s": "5.4e+12", "log10_rate_constant_per_s": {"rev-vdW-DF2": [7.3, 8.3, 9.0], "r²SCAN+rVV10": [7.4, 8.4, 9.1], "optB88-vdW": [5.4, 6.8, 7.7], "RPBE": [7.8, 8.7, 9.4], "range": [2.4, 1.9, 1.7], "range_without_RPBE": [2.0, 1.6, 1.4]}}, "from_the_gas": {"about": "Of an ideal gas that is trapped at every collision, and then either leaves or takes this step, on 15 sites a nm². It assumes a free way to where the path begins, which may be a ready hole in the layer, so the real chance may be orders of magnitude lower.", "collisions_per_site_and_s_at_10_Pa": [4100.0, 3700.0, 3400.0], "log10_chance_per_collision_if_the_way_in_is_free": {"rev-vdW-DF2": [0.0, 0.0, 0.0], "r²SCAN+rVV10": [0.0, 0.0, 0.0], "optB88-vdW": [0.0, 0.0, 0.0], "RPBE": [-20.1, -17.4, -15.6], "range": [20.1, 17.4, 15.6], "range_without_RPBE": [0.0, 0.0, 0.0]}}}, "in_rev-vdW-DF2": {"apart": {"Ir(EtCp)(cod)*": "no bond to the slab"}, "along_the_path": {"before": {"eV_against_the_top_on_the_structures_mesh": -0.54, "parting_C6–H7_Å": 1.13, "bonded": "C to 1 Ir"}, "top": {"eV_against_the_top_on_the_structures_mesh": 0.0, "parting_C6–H7_Å": 1.45, "bonded": "C to 1 Ir (×2); H to 1 Ir"}, "after": {"eV_against_the_top_on_the_structures_mesh": -0.61, "parting_C6–H7_Å": 2.4, "bonded": "C to 1 Ir (×2); H to 3 Ir"}}, "at_the_top": {"bonds_to_the_slab_Å": {"C6–Ir(s)": [2.42], "H7–Ir(s)": [1.67], "C10–Ir(s)": [2.28]}, "own_bonds_Å": {"C2–C6": 1.52, "Ir1–C9": 2.37, "C6–C9": 1.47, "Ir1–C10": 2.47, "C9–C10": 1.47, "Ir1–C12": 2.19, "C10–C12": 1.48, "Ir1–C14": 2.22, "C12–C14": 1.43, "Ir1–C16": 2.25, "C9–C16": 1.44, "C14–C16": 1.45, "Ir1–C18": 2.12, "Ir1–C20": 2.14, "C18–C20": 1.44, "C20–C22": 1.53, "C22–C25": 1.54, "Ir1–C28": 2.14, "C25–C28": 1.51, "Ir1–C30": 2.15, "C28–C30": 1.43, "C30–C32": 1.52, "C18–C35": 1.51, "C32–C35": 1.54}, "bader_charge_e": 0.4, "bader_charges_e": {"Ir1": 0.51, "C2": 0.03, "C6": -0.06, "C9": -0.06, "C10": -0.12, "C12": -0.12, "C14": -0.08, "C16": -0.12, "C18": -0.07, "C20": -0.1, "C22": 0.05, "C25": 0.05, "C28": -0.09, "C30": -0.08, "C32": 0.05, "C35": 0.06}, "work_function_eV": {"the_layer_alone": 5.98, "with_it": 4.54}, "wavenumbers_cm-1": "765i 20 29 37 50 65 67 91 129 144 162 173 181 225 241 248 252 285 308 317 340 380 386 418 449 470 479 490 505 535 570 585 623 676 681 774 787 796 808 814 820 823 851 862 873 879 886 887 942 958 966 977 985 991 995 1002 1019 1034 1042 1059 1073 1119 1143 1156 1166 1174 1196 1197 1213 1221 1270 1281 1286 1299 1314 1316 1339 1344 1349 1352 1355 1404 1406 1413 1421 1424 1430 1440 1444 1467 1897 2903 2906 2915 2922 2950 2960 2963 2965 2980 2985 2993 2996 3001 3002 3016 3033 3046 3126 3138 3152", "to_the_nearest_spectators_Å": ["H17–O(l) 2.45", "H13–C(l) 2.72", "H29–O(l) 3.08"], "structure_Å": "Ir1 0.00 0.00 4.46; C2 0.52 -3.36 2.85; H3 1.48 -3.06 2.39; H4 0.61 -3.24 3.94; H5 0.38 -4.43 2.63; C6 -0.64 -2.53 2.33; H7 -1.26 -3.34 1.30; H8 -1.57 -2.80 2.86; C9 -0.49 -1.07 2.39; C10 0.73 -0.30 2.11; H11 1.72 -0.75 2.26; C12 0.46 1.06 2.60; H13 1.18 1.88 2.57; C14 -0.94 1.20 2.84; H15 -1.49 2.12 3.03; C16 -1.51 -0.13 2.79; H17 -2.54 -0.39 2.99; C18 -1.27 -0.40 6.11; H19 -2.28 -0.63 5.75; C20 -0.29 -1.45 6.00; H21 -0.66 -2.40 5.58; C22 0.89 -1.60 6.96; H23 1.10 -2.66 7.12; H24 0.61 -1.20 7.95; C25 2.15 -0.90 6.42; H26 2.83 -0.60 7.24; H27 2.72 -1.61 5.80; C28 1.82 0.29 5.54; H29 2.60 0.56 4.82; C30 0.90 1.33 5.89; H31 1.04 2.30 5.41; C32 0.17 1.37 7.22; H33 0.05 2.42 7.54; H34 0.78 0.88 8.00; C35 -1.22 0.71 7.13; H36 -1.97 1.46 6.83; H37 -1.55 0.33 8.12; Ir(s) -0.71 -2.59 -0.08; Ir(s) 0.66 -0.22 -0.16; O(l) -4.98 -0.21 3.00; C(l) 0.54 4.41 1.82; O(l) 4.60 2.05 3.01"}}, "notes": ["Ir(EtCp)(cod)* is bound differently on the clean face (C to 1 Ir), so the two faces' values are of unlike states.", "In RPBE the reactant lies above the free molecule at this structure, so barriers and rates from that state mean little there."], "doubts": ["The barrier to getting through the layer from the gas has no estimate here, and may be what limits this step."], "run_times": ["a search for a fragment's layers with the learned potential PET-MAD (212 atoms): 5,103 s on 16 vCPUs (AMD EPYC).", "anneals by molecular dynamics, and relaxations with a learned potential, and not DFT (162 atoms): 127 s on one shared H100.", "relaxations with a learned potential, and not DFT (162 atoms): 2 s on one shared H100.", "rev-vdW-DF2 relaxation of a slab in our DFT code, 4 runs (162 atoms): 165 to 531 s each on 16 vCPUs (AMD EPYC).", "a run of our DFT code that needed more memory, 3 runs (162 to 199 atoms): 282 to 388 s each on 16 vCPUs (AMD EPYC, Intel Xeon).", "rev-vdW-DF2 single point on a slab in our DFT code, with a search for lower electronic states, 3 runs (162 to 199 atoms): 805 to 1,127 s each on 32 vCPUs (AMD EPYC).", "a search for a fragment's poses with the learned potential PET-MAD (187 atoms): 888 s on 16 vCPUs (AMD EPYC).", "a search for a step's saddles with the learned potential PET-MAD, 2 runs (187 to 199 atoms): 1,340 to 4,572 s each on 16 vCPUs (AMD EPYC, Intel Xeon).", "a search for a fragment's poses among spectators with the learned potential PET-MAD (199 atoms): 847 s on 16 vCPUs (AMD EPYC).", "rev-vdW-DF2 search for a saddle and its ends in our DFT code, with the learned potential PET-MAD choosing the steps (199 atoms): 7,850 s on 16 vCPUs (Intel Xeon).", "r²SCAN+rVV10 single point on a slab in our DFT code, with a search for lower electronic states, 2 runs (162 to 199 atoms): 1,695 to 1,739 s each on 16 vCPUs (Intel Xeon).", "optB88-vdW single point on a slab in our DFT code, with a search for lower electronic states, 2 runs (162 to 199 atoms): 290 to 565 s each on 16 vCPUs (AMD EPYC).", "RPBE single point on a slab in our DFT code, with a search for lower electronic states, 2 runs (162 to 199 atoms): 220 to 431 s each on 16 vCPUs (AMD EPYC, Intel Xeon).", "rev-vdW-DF2 single point on a slab in our DFT code, with a search for lower electronic states (162 atoms): 399 s on 16 vCPUs (Intel Xeon).", "rev-vdW-DF2 force constants of an adsorbate by finite differences in our DFT code, 7 runs (199 atoms): 2,091 to 3,396 s each on 16 vCPUs (AMD EPYC, Intel Xeon)."]}